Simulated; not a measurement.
{"formula": "TlAg2RuCl8", "space_group": "P2/m", "property": "refractive index and optical absorption", "method": {"name": "r²SCAN+rVV10 by independent particles, moved to HSE06's gap, without excitons, local fields, phonons or spin–orbit coupling", "program": "dft", "known_error": "We have no test on magnets, and in our tests on 54 other crystals with direct gaps over 1.2 eV, it missed the refractive index measured below the gap by 3% on average."}, "notes": ["Spin–orbit coupling, which is left out, may change the gap and this spectrum.", "The onsets share the error of HSE06's gap. In our one test on a magnet of a 4d or 5d metal HSE06's gap was about 2 eV wider than the measured one, and in 44 magnetic insulators of 3d metals it missed by 0.7 eV on average.", "The remaining notes are on the crystal's structure and ground state.", "Without a U, the gap in r²SCAN+rVV10 of a compound with moments on an open d shell can be several times too narrow.", "The magnetic orders were compared without spin–orbit coupling, which is strong on Ru, and can change which is lowest.", "r²SCAN+rVV10 can choose the wrong magnetic order, or give one to a crystal that really has none."], "caution": "Some of these results are doubtful; see the notes after them.", "structure": {"cell": {"a": 5.897, "b": 7.727, "c": 6.211, "beta": 92.32}, "sites": [["Tl", "1a", 0, 0, 0], ["Ag", "2l", 0.5, 0.2629, 0.5], ["Ru", "1b", 0, 0.5, 0], ["Cl", "2m", 0.261, 0, 0.3414], ["Cl", "2n", 0.2303, 0.5, 0.3184], ["Cl", "4o", 0.2257, 0.2792, 0.8563]], "relaxed_in": "r²SCAN+rVV10", "starting_structure": "a calculated one from the Alexandria database"}, "values": {"refractive_index_at_long_wavelengths": 2.41, "electronic_permittivity": 5.83, "refractive_index_at_589_nm": 3.08, "refractive_index_at_589_nm_by_polarisation": {"at 32° from a": 2.38, "at 34° from c": 2.96, "along b": 3.75}, "birefringence_at_long_wavelengths": 0.369, "birefringence_at_589_nm": 1.368, "abbe_number": null, "onset_of_direct_absorption_at_1_per_μm_eV": 1.89, "onset_above_band_gap_eV": 0.71, "onset_of_direct_absorption_at_10_per_μm_eV": 2.2, "direct_absorption_at_589_nm_per_μm": 4.7, "efficiency_of_an_ideal_solar_cell_0.5_μm_thick_by_direct_absorption_percent": 19.3}, "ground_state": {"method": "r²SCAN+rVV10", "program": "dft", "energy_above_hull_meV_per_atom": 23, "magnetic_order": "antiferromagnetic"}, "notes_on_the_results": {"notes": ["Every transition is moved up by 0.92 eV, which makes the least direct gap 1.18 eV, as in HSE06. That is also its band gap.", "The transition across r²SCAN+rVV10's least direct gap is forbidden or nearly so: its Kane energy 2|p|²/m is under 0.01 eV. The first transition at that point whose mean Kane energy is 1 eV or more lies 1.02 eV higher.", "Direct absorption that is under 1 per μm, but can still matter in a thick piece, begins at the least direct gap of 1.18 eV.", "Some polarisation reaches 1 per μm at 1.49 eV, but from 1.60 to 1.79 eV none does, and only at 1.92 eV do they all. The first polarisation lies at 45° from a and the last at 34° from c, 81° apart. In between, the strongest absorption falls back to 0.39 per μm, at 1.72 eV.", "Up to 8 eV, the mean ε₂, smoothed by 0.1 eV, has peaks of 6.4 at 2.5 eV, 4.0 at 3.6 eV and 3.8 at 7.2 eV.", "Light of 589 nm lies above the direct gap, so the index there is the real part of a complex one, which we haven't tested and which can change fast with the wavelength. The mean index doesn't rise from 656 nm to 486, where it is 2.92 and 2.77, so it has no Abbe number.", "Sunlight (AM1.5G) offers 41.2 mA/cm² above the band gap of 1.18 eV, of which a film 500 nm thick on a mirror, with no reflection at its front, absorbs 24.2. With only the radiative loss of a perfect absorber with that gap, a film's efficiency would be 19.3%. That is as uncertain as the absorption near the edge.", "The shift exceeds the gap that it corrects, so the strength of the absorption near the edge is uncertain. Where that absorption is strong, the index is uncertain too, even at long wavelengths. In a magnet one shift for all transitions is crude, and those within an ion's own shell, which colour many such crystals, are missing. With Tl, spin–orbit coupling could lower the edge by anything from almost nothing to about 1.2 eV, and no value from this spectrum is corrected for that. If p, d or f levels of Tl form a band edge, spin–orbit coupling mixes them, which can brighten a weak or forbidden transition, though not one that parity forbids, and can shrink the spread between polarisations.", "A weaker band lies below the main absorption, and the onset at 1 per μm may be either's.", "The remaining notes are on the crystal's structure and ground state.", "The crystal's strongest bonds, judged by their lengths, formed layers before its relaxation, and now form a three-dimensional network."]}, "run_times": {"this_property": ["HSE06 single point with band energies (24 atoms, 16 k-points, bands at 4 k-points, spin-polarised): 82 s on 32 vCPUs (Intel Xeon).", "r²SCAN+rVV10 single point with independent-particle optics (24 atoms, 90 k-points, 237 bands, k·p interpolation between the k-points, spin-polarised): 80 s on 16 vCPUs (AMD EPYC).", "r²SCAN+rVV10 single point with independent-particle optics (24 atoms, 90 k-points, 1 k-point for the optics, 40 empty bands, spin-polarised): 84 s on 16 vCPUs (Intel Xeon).", "Together these used 87 vCPU-minutes."]}}